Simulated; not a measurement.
{"series": "Core levels of the products of the adsorption of the compounds MH4 on bare Si(100), with buckled dimers (p(2×2))", "what_changes": "the central atom M", "about": "These values are gathered from the members' own records, and the series may have further members that aren't given here. A pair of members is compared in the methods that have both. The methods disagree on it if two put it in opposite orders, each by more than any stated margin, and it's otherwise too close to tell if one is within that margin. Signs are counted likewise. A percentage is null where the mean size is within the margin. Agreement between methods doesn't show that they're right.", "quantities": [{"quantity": "shift of the named atom's line from the free molecule's, in eV", "methods_and_checks": ["Plane-wave PAW DFT in VASP 6.6.1, as the difference of total energies with and without a core hole, corrected on a surface for the hole's periodic images. Each functional takes the same structure, which r²SCAN+rVV10 in our DFT code relaxed, mostly from a learned potential's proposal. Each element's binding energies are tied to one measured line, so the functionals' agreement on their size shows little, and it's their changes between members that test them. The runs have a frozen core, and on our test molecules r²SCAN's 2p shifts of Al, Si, P and S were on average 6 to 7% larger than all-electron PySCF's, by up to 0.6 eV, and some metals' were off by as large a share or more. A small shift whose initial- and final-state parts nearly cancel can be off by a larger one. A member with unlike atoms of an element gives the sort that its note names. Unless the quantity names an element, that atom can be of another element from one member to the next, as the one that binds comes first. Outside metals each face has its own zero, its vacuum level, so a change of binding energy between faces includes that of their potentials, and spectra wouldn't show it as it stands. Members can differ in their site and coverage, and their own records have the known errors."], "members": [{"member": "SiH4", "note": "2p3/2 of Si in SiH3, bonded to 3 H, and to Si of the surface; counted from free SiH4's Si bonded to 4 H; its own record has a doubt; its sort is unchecked against measurements", "r²SCAN": -1.84, "HSE06": -1.81, "PBEsol": -1.9}, {"member": "GeH4", "note": "3d5/2 of Ge in GeH3, bonded to 3 H, and to Si of the surface; counted from free GeH4's Ge bonded to 4 H; its own record has a doubt; its sort is unchecked against measurements", "r²SCAN": -1.77, "HSE06": -1.74, "PBEsol": -1.84}], "agreement": {"margin": 0.1, "all methods": {"on_each_member's_sign": {"agree": 2, "disagree": 0}, "on_each_pair's_order": {"agree": 0, "disagree": 0, "too_close_to_tell": 1}}, "HSE06 against r²SCAN": {"on_each_member's_sign": {"agree": 2, "disagree": 0}, "on_each_pair's_order": {"agree": 0, "disagree": 0, "too_close_to_tell": 1}, "mean_difference": 0.03, "mean_absolute_difference_as_percent_of_the_mean_size": 1.7, "mean_absolute_difference_in_changes_between_members_as_percent_of_their_mean_size": null}, "PBEsol against r²SCAN": {"on_each_member's_sign": {"agree": 2, "disagree": 0}, "on_each_pair's_order": {"agree": 0, "disagree": 0, "too_close_to_tell": 1}, "mean_difference": -0.065, "mean_absolute_difference_as_percent_of_the_mean_size": 3.6, "mean_absolute_difference_in_changes_between_members_as_percent_of_their_mean_size": null}}}, {"quantity": "shift from the substrate's own line, of a surface atom that the species has changed, in eV", "methods_and_checks": ["Plane-wave PAW DFT in VASP 6.6.1, as the difference of total energies with and without a core hole, corrected on a surface for the hole's periodic images. Each functional takes the same structure, which r²SCAN+rVV10 in our DFT code relaxed, mostly from a learned potential's proposal. Each element's binding energies are tied to one measured line, so the functionals' agreement on their size shows little, and it's their changes between members that test them. The runs have a frozen core, and on our test molecules r²SCAN's 2p shifts of Al, Si, P and S were on average 6 to 7% larger than all-electron PySCF's, by up to 0.6 eV, and some metals' were off by as large a share or more. A small shift whose initial- and final-state parts nearly cancel can be off by a larger one. A member with unlike atoms of an element gives the sort that its note names. Unless the quantity names an element, that atom can be of another element from one member to the next, as the one that binds comes first. Outside metals each face has its own zero, its vacuum level, so a change of binding energy between faces includes that of their potentials, and spectra wouldn't show it as it stands. Members can differ in their site and coverage, and their own records have the known errors."], "members": [{"member": "SiH4", "note": "2p3/2 of surface Si bonded to 3 Si, and to Si of the species; its own record has a doubt; its sort is unchecked against measurements", "r²SCAN": 0.19, "HSE06": 0.23, "PBEsol": 0.17}, {"member": "GeH4", "note": "2p3/2 of surface Si bonded to 3 Si, and to Ge of the species; its own record has a doubt; its sort is unchecked against measurements", "r²SCAN": 0.26, "HSE06": 0.29, "PBEsol": 0.24}], "agreement": {"margin": 0.1, "all methods": {"on_each_member's_sign": {"agree": 2, "disagree": 0}, "on_each_pair's_order": {"agree": 0, "disagree": 0, "too_close_to_tell": 1}}, "HSE06 against r²SCAN": {"on_each_member's_sign": {"agree": 2, "disagree": 0}, "on_each_pair's_order": {"agree": 0, "disagree": 0, "too_close_to_tell": 1}, "mean_difference": 0.035, "mean_absolute_difference_as_percent_of_the_mean_size": 15.6, "mean_absolute_difference_in_changes_between_members_as_percent_of_their_mean_size": null}, "PBEsol against r²SCAN": {"on_each_member's_sign": {"agree": 2, "disagree": 0}, "on_each_pair's_order": {"agree": 0, "disagree": 0, "too_close_to_tell": 1}, "mean_difference": -0.02, "mean_absolute_difference_as_percent_of_the_mean_size": 8.9, "mean_absolute_difference_in_changes_between_members_as_percent_of_their_mean_size": null}}}]}